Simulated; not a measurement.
{"material": "amorphous Ga₆₆Mg₁₉Zn₁₀In₅ oxide", "family": "amorphous oxide semiconductors", "design": {"base": "Ga", "second": "In", "second_percent": 5, "third": "Zn", "third_percent": 10, "fourth": "Mg", "fourth_percent": 19}, "nominal_atomic_percent": {"Ga": 28.03, "In": 2.12, "Mg": 8.07, "O": 57.54, "Zn": 4.25}, "method": "One cell of this glass, which learned potentials quenched from the melt and DFT then relaxed. One cell's values scatter about the glass's. Springs kept the hot anions from pairing. So fast a quench leaves more disorder than a real glass has, and the composition may really crystallise or unmix. VASP then calculated the cells in r²SCAN+rVV10 at one k-point, without spin. A cell counts as relaxed if no force is over 0.15 eV/Å. A learned potential proposes how the ions follow a strain or a field, and directions in which it slides are pinned. That can leave one cell's modulus a fifth too high. The moduli are Voigt's averages, an upper bound. Neighbours are counted within 1.32 times the cation's usual distance to its three nearest anions, and their means are over the cations. The mean bond length averages each kind of bond's median. The formation energy is from the elements' crystals and molecules, whose runs had their own cutoff and k-meshes, with no correction. The electrons' responses are plain r²SCAN's. The spectrum is of independent electrons on a finer mesh, with the empty bands raised by HSE06's shift. Tauc's line is fitted where α is 30,000 to 200,000 per cm, and no gap is given where it ends well below the cells' lowest transitions. The index is at 633 nm, from ε∞ in a finite field, with that spectrum's dispersion.", "check_against_measurements": {"summary": "Against measurements on dense films and bulk glasses of oxides and oxynitrides, this method's mean error, and its root-mean-square error in a change, were: density 1% low and 5% (45 cases); Young's modulus 18% low and 21% (29 cases); index 1% high and 3% (34 cases); dielectric constant κ 3% low and 37% (76 cases); Tauc gap 13% low and 23% (31 cases, and 1 with no value). Over amorphous materials of all sorts, they were 1% high and 2% for 50 bond lengths, and 1% high and 13% for 53 coordination numbers. No formation energy or thermal conductivity was compared.", "properties": {"density": {"bar": "met", "least_change_taken_as_resolved": "12%"}, "Young's modulus": {"bar": "missed, with an error in a change of 21% (23% among films), against a bar of 11% and 64% for predicting no change", "least_change_taken_as_resolved": "26%"}, "refractive index": {"bar": "missed, with an error in a change of 4.1% among films, against a bar of 3.5% and 19% for predicting no change", "least_change_taken_as_resolved": "7%"}, "dielectric constant κ": {"bar": "missed, with an error in a change of 37% (45% among films), against a bar of 15% and 90% for predicting no change", "least_change_taken_as_resolved": "57%"}, "mean bond length": {"bar": "missed, with an error in a change of 2.7% among films, against a bar of 2% and 22% for predicting no change", "least_change_taken_as_resolved": "4%"}, "mean coordination number": {"bar": "missed, with an error in a change of 13% (15% among films), against a bar of 10% and 69% for predicting no change", "least_change_taken_as_resolved": "17%"}}}, "atoms_in_the_cell": {"Ga": 28, "In": 2, "Mg": 8, "O": 57, "Zn": 4}, "density_g_per_cm3": 4.898, "youngs_modulus_gpa": 97.881, "mean_coordination": 4.571, "mean_bond_length_angstrom": 1.937, "formation_energy_ev_per_atom": -2.098, "static_dielectric_constant": 12.521, "refractive_index": 1.858, "bulk_modulus_gpa": 95.789, "shear_modulus_gpa": 36.806, "electronic_dielectric_constant": 3.35, "hse06_gap_between_levels_at_gamma_ev": 3.554, "failures": [], "structure_from_the_learned_potential": {"cubic_cell_side_angstrom": 10.666, "positions_angstrom": {"Ga": [[3.23, 4.884, 10.225], [2.408, 3.321, 5.714], [9.898, 3.051, 5.497], [5.435, 0.574, 6.696], [1.739, 6.123, 4.827], [6.43, 4.039, 1.098], [3.4, 7.823, 1.993], [1.122, 2.962, 10.351], [6.173, 1.562, 3.666], [2.312, 10.134, 6.676], [6.179, 0.816, 9.993], [3.273, 1.99, 8.332], [5.321, 6.549, 9.051], [0.057, 1.267, 7.877], [7.46, 8.902, 4.208], [0.879, 2.329, 2.885], [9.111, 3.233, 1.602], [6.561, 8.606, 10.472], [7.492, 4.482, 3.917], [2.684, 7.321, 7.653], [0.239, 9.038, 8.901], [5.342, 10.121, 2.029], [5.57, 3.554, 9.176], [0.915, 10.038, 1.337], [6.951, 6.954, 1.928], [10.292, 5.962, 2.895], [8.989, 0.549, 10.467], [5.919, 8.217, 6.976]], "In": [[9.208, 5.948, 10.174], [2.92, 0.403, 3.867]], "Mg": [[1.335, 6.928, 0.154], [7.679, 5.172, 6.94], [10.636, 8.995, 4.353], [4.071, 8.578, 4.833], [0.472, 5.178, 7.853], [8.558, 3.046, 8.661], [3.637, 1.674, 0.91], [9.023, 0.437, 3.138]], "O": [[3.311, 6.997, 3.763], [2.018, 8.617, 1.005], [10.552, 10.149, 10.407], [9.291, 1.874, 6.828], [9.204, 4.968, 8.318], [6.2, 5.352, 2.422], [1.808, 1.124, 7.331], [6.705, 9.926, 7.034], [10.414, 9.874, 2.673], [8.141, 4.06, 0.212], [1.062, 4.799, 3.516], [1.98, 9.019, 8.109], [5.489, 5.143, 10.262], [0.101, 7.272, 9.26], [6.159, 4.888, 5.168], [3.444, 6.459, 9.085], [3.805, 3.757, 8.784], [6.321, 1.69, 5.477], [8.112, 7.567, 3.144], [5.025, 1.155, 8.435], [2.399, 1.686, 9.942], [3.157, 4.903, 5.221], [6.871, 10.483, 3.145], [10.32, 2.225, 9.4], [3.924, 9.386, 3.014], [7.418, 10.123, 0.159], [10.071, 10.173, 7.741], [4.596, 1.264, 2.813], [6.741, 3.627, 7.82], [8.916, 4.732, 2.743], [9.978, 2.12, 3.877], [2.994, 6.214, 1.074], [7.816, 1.327, 9.243], [8.656, 4.378, 5.414], [3.998, 10.446, 5.821], [8.871, 9.86, 4.899], [1.702, 9.682, 5.017], [1.419, 6.464, 6.675], [0.737, 3.64, 6.465], [0.327, 3.235, 1.363], [10.452, 6.324, 1.13], [4.837, 0.081, 0.395], [1.866, 0.9, 1.986], [5.716, 2.588, 0.112], [3.143, 3.603, 0.985], [4.089, 7.831, 6.634], [2.138, 2.279, 4.222], [5.54, 8.195, 1.453], [6.032, 8.154, 5.033], [5.491, 8.398, 9.056], [0.254, 7.104, 4.182], [7.562, 7.075, 0.154], [7.027, 2.956, 2.826], [1.347, 4.705, 9.685], [3.846, 2.5, 6.529], [6.496, 6.554, 7.608], [8.938, 1.418, 1.418]], "Zn": [[2.468, 4.755, 2.291], [4.706, 5.832, 4.475], [5.525, 3.398, 6.222], [8.471, 0.002, 6.653]]}}, "structure_relaxed_by_dft": {"cubic_cell_side_angstrom": 10.637, "positions_angstrom": {"Ga": [[3.226, 4.865, 10.21], [2.418, 3.31, 5.705], [9.881, 3.06, 5.481], [5.421, 0.601, 6.669], [1.737, 6.111, 4.816], [6.391, 4.028, 1.089], [3.403, 7.797, 1.98], [1.114, 2.947, 10.337], [6.174, 1.559, 3.646], [2.322, 10.103, 6.658], [6.159, 0.795, 9.966], [3.256, 1.976, 8.31], [5.32, 6.525, 9.033], [0.053, 1.267, 7.853], [7.451, 8.865, 4.189], [0.865, 2.315, 2.873], [9.061, 3.224, 1.617], [6.532, 8.585, 10.448], [7.466, 4.491, 3.909], [2.676, 7.297, 7.646], [0.246, 9.01, 8.868], [5.324, 10.095, 2.023], [5.545, 3.515, 9.143], [0.922, 10.005, 1.323], [6.936, 6.917, 1.919], [10.236, 5.99, 2.898], [8.974, 0.562, 10.425], [5.895, 8.201, 6.96]], "In": [[9.198, 5.918, 10.148], [2.911, 0.408, 3.852]], "Mg": [[1.346, 6.906, 0.14], [7.683, 5.169, 6.923], [10.61, 8.991, 4.36], [4.065, 8.555, 4.814], [0.474, 5.162, 7.841], [8.529, 3.04, 8.641], [3.629, 1.658, 0.905], [9.001, 0.427, 3.129]], "O": [[3.294, 6.988, 3.758], [2.034, 8.593, 0.974], [10.521, 10.105, 10.374], [9.256, 1.889, 6.811], [9.186, 4.939, 8.295], [6.142, 5.337, 2.431], [1.807, 1.13, 7.302], [6.683, 9.909, 7.015], [10.399, 9.847, 2.671], [8.106, 4.041, 0.197], [1.028, 4.788, 3.529], [1.99, 9.001, 8.102], [5.455, 5.11, 10.248], [0.114, 7.235, 9.216], [6.152, 4.901, 5.167], [3.44, 6.442, 9.078], [3.777, 3.747, 8.744], [6.341, 1.699, 5.457], [8.118, 7.513, 3.137], [5.01, 1.158, 8.42], [2.385, 1.661, 9.921], [3.172, 4.884, 5.199], [6.862, 10.444, 3.13], [10.274, 2.195, 9.399], [3.908, 9.368, 3.011], [7.404, 10.096, 0.176], [10.041, 10.139, 7.699], [4.587, 1.275, 2.798], [6.73, 3.626, 7.795], [8.868, 4.758, 2.715], [9.925, 2.118, 3.862], [2.979, 6.178, 1.083], [7.786, 1.314, 9.19], [8.654, 4.402, 5.39], [4.003, 10.412, 5.79], [8.848, 9.841, 4.885], [1.697, 9.661, 5.001], [1.414, 6.436, 6.661], [0.749, 3.628, 6.472], [0.313, 3.243, 1.367], [10.434, 6.33, 1.126], [4.798, 0.051, 0.382], [1.867, 0.905, 1.969], [5.684, 2.555, 0.119], [3.128, 3.574, 0.997], [4.07, 7.804, 6.605], [2.113, 2.266, 4.223], [5.518, 8.156, 1.458], [6.015, 8.116, 5.008], [5.457, 8.384, 9.028], [0.247, 7.111, 4.195], [7.532, 7.036, 0.136], [7.031, 2.955, 2.802], [1.333, 4.693, 9.665], [3.866, 2.469, 6.493], [6.505, 6.543, 7.597], [8.914, 1.405, 1.418]], "Zn": [[2.417, 4.728, 2.285], [4.699, 5.826, 4.444], [5.519, 3.411, 6.2], [8.434, 0.031, 6.638]]}}, "run_times": ["melt and quench on the learned potential PET-MAD-S 1.6 (with VASP's single points, to correct its pressure), 6 runs (99 to 101 atoms): 1,807 to 3,764 s each on 16 vCPUs (AMD EPYC, Intel Xeon).", "r²SCAN+rVV10 relaxation in VASP, 6 runs (99 to 101 atoms): 641 to 3,302 s each on 16 vCPUs (AMD EPYC, Intel Xeon).", "r²SCAN response to a field in VASP, 4 runs (99 to 101 atoms): 2,350 to 2,851 s each on 16 vCPUs (AMD EPYC).", "r²SCAN+rVV10 force constants in VASP, 4 runs (99 to 101 atoms): 1,306 to 1,602 s each on 16 vCPUs (AMD EPYC).", "r²SCAN+rVV10 elastic constants in VASP, 6 runs (99 to 101 atoms): 1,665 to 3,200 s each on 16 vCPUs (AMD EPYC, Intel Xeon).", "HSE06 levels in VASP, 4 runs (99 to 101 atoms): 309 to 505 s each on 16 vCPUs (AMD EPYC).", "r²SCAN optical spectrum in VASP, 4 runs (99 to 101 atoms): 1,723 to 2,772 s each on 16 vCPUs (AMD EPYC, Intel Xeon)."]}